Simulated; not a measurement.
{"formula": "SmPd2Al3", "space_group": "P6/mmm", "property": "sound speeds, the Debye temperature, and rough estimates of the thermal conductivity", "method": {"name": "Christoffel's equation for sound, starting from the crystal as relaxed in BLYP", "program": "dft", "run_in": "BLYP", "by_quantity": ["Debye temperature, longitudinal speed of sound, transverse speed of sound: BLYP, from the elastic constants"], "in_general": "The elastic constants, from strained cells in the ground state's own method, give the speeds and the Debye temperature. Cahill's model gives the conductivity of a glass, and Slack's formula a rough one for the crystal, with no scattering calculated and the anharmonicity guessed from Poisson's ratio. In our test on 51 measured crystals, with r²SCAN's elastic constants, Slack's was typically off by a factor of 2.6, either way. The ground state's own program gives the stresses. Our own scripts fit the elastic constants to them, and apply the published formulas.", "caveats": ["Our PAW files hold the 4f electrons of Sm in the core, as those of a trivalent ion, so its 4f moments and levels are left out unless a method treats that shell by name."]}, "values": {"longitudinal_sound_speed_of_a_polycrystal_in_km/s": 4.96, "shear_sound_speed_of_a_polycrystal_in_km/s": 2.67, "Debye_mean_of_the_sound_speeds_in_km/s": 2.98, "highest_sound_speed_in_any_direction_in_km/s": 5.39, "lowest_sound_speed_in_any_direction_in_km/s": 2.58, "acoustic_impedance_of_a_polycrystal_in_MRayl": 32.4, "Debye_temperature_from_the_elastic_constants_in_K": 334, "least_lattice_thermal_conductivity_at_300_K_by_Cahill's_model_in_W/(m_K)": 0.74, "lattice_thermal_conductivity_at_300_K_by_Slack's_formula_in_W/(m_K)": null}, "structure": {"cell": {"a": 5.532, "c": 4.263}, "sites": [["Sm", "1a", 0, 0, 0], ["Pd", "2c", "1/3", "2/3", 0], ["Al", "3g", 0.5, 0, 0.5]], "relaxed_in": "BLYP", "starting_structure": "a measured one from the Crystallography Open Database"}, "notes_on_the_results": {"notes": ["Sound, from the elastic constants by the DFT code's BLYP: in a polycrystal 4.96 km/s lengthwise and 2.67 in shear, from a bulk modulus of 98.3 GPa, a shear modulus of 46.7 GPa and a density of 6.53 g/cm³. Its acoustic impedance is 32.4 MRayl.", "The three waves' speeds in km/s are 4.79, 2.70 and 2.58 along a; 5.39, 2.70 and 2.70 along c. Over all directions they range from 2.58 to 5.39.", "Debye temperature: 334 K, from a mean speed of 2.98 km/s, which is over the single crystal's directions and weights the slowest waves most.", "Cahill's model gives 0.74 W/(m K) at 300 K for the conductivity that its lattice would have as a glass, which is roughly the least that it could have.", "In BLYP it is a metal, whose electrons carry and scatter heat, so Slack's estimate is left out."]}, "run_times": {"this_calculation": ["BLYP relaxation in a fixed cell for the elastic constants, 4 runs (6 atoms, 2,304 k-points): from 3 s (1 step) to 31 s (3 steps) on 16 vCPUs, summing to 58 s."]}}